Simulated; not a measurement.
{"what": "Modifying a surface, as before an etch: added Br, on bare TiN(100)", "coverage": "6 Br atoms in the cell, which is 8.4 per nm², or 3/4 for each (1×1) cell of the unreconstructed face", "series": "The coverage changes, through 1, 2, 4, 6, 8 and 12 in the cell.", "method": "Plane-wave PAW DFT in our DFT code, with a smooth cutoff centred on 570 eV, a shifted 4×4 mesh, a dipole correction, and Gaussian smearing of 0.2 eV, extrapolated to zero. Slabs and gases were relaxed in r²SCAN+rVV10. RPBE and rev-vdW-DF2 are single points on the r²SCAN+rVV10 structures and lattice, and of those only rev-vdW-DF2 has dispersion. The cell keeps the untreated lattice, so a modified layer can be strained. Energies have no zero-point, thermal or spin–orbit terms, and none is a barrier. Each slab's energy had a search for lower electronic states, spin-polarised ones included. Each gas is the lowest of a few shapes, in each functional's own lowest spin, which needn't be the measured ground state.", "starting_surface": "Ti₃₂N₃₂, over 71.4 Å². The slab was cut from the bulk crystal, with 4 atomic layers. The lowest 2 are held at the bulk's places.", "search": "Basin hopping with short anneals, on the learned potentials PET-MAD-XS and PET-MAD-S (1.6), which have no spin, tried 6,888 structures, with the added atoms on the surface, in its bonds and beneath it. The lowest structures with other added elements were also tried here, first on a learned potential. The surface's own atoms could move, but none was added or lost. A structure didn't count if a molecule had come off, if two like added atoms had bonded, if one lay among the held atoms, or if it stood over 6 Å above the starting top. DFT calculated 16 of them and relaxed 2, with PET-MAD-S choosing the optimiser's steps. DFT ranked them without spin, apart from the few that had a search for lower states, and then tried 12 of the others again with spin. The lowest in this cell needn't be the real surface's form, nor one that it can reach.", "known_errors": "This surface's values haven't been checked against measurements. On elemental metals, r²SCAN+rVV10 overbound 14 measured adatoms by a mean 12% of their bonds (0.41 eV), and RPBE erred by 5%. Against nine measured enthalpies of reactions among main-group gases, the bare electronic energies were off by a mean 2% (0.16 eV) in r²SCAN+rVV10, 8% in RPBE, 5% in rev-vdW-DF2 and 2% in HSE06. Against four of tungsten's fluorides, which also lack spin–orbit coupling, r²SCAN+rVV10 overbound by a mean 7% (0.9 eV). Removal energies haven't been checked against measurements, and aren't etch rates. They can jump by several eV between coverages, with how well the hole heals. Of about 1,600 whose remaining atoms another calculation also reached, a fifth were over 10% lower with the rest in its lowest known form. RPBE's removal energies can be far below the others'. In one test each on Si, TiN and HfO₂, relaxing the slabs in RPBE at its own volume raised them by 1, 5 and 19% (up to 0.65 eV), which closed under a fifth of that difference. A second search, twice as hard and from another seed, ended over 0.05 eV a cell above or below the first in 3 of 78 plain overlayers, and in 33 of 76 rebuilt layers. Those 33 differed by a median 3% of the mean reaction energy (0.04 eV), and four by over 10%. On the same structures and one k-point, VASP differed from our DFT code by a mean 0.7% in both 173 reaction energies (0.01 eV) and 100 removal energies (0.03 eV). We relaxed six structures on this face again in r²SCAN+rVV10, on a slab with two more free layers. That raised their mean reaction energies by 1 to 5% (0.05 to 0.13 eV), and moved their changes of the work function by at most 4%.", "lowest_structure_in_r²SCAN+rVV10": "The added atoms lie on the surface, and break none of its back bonds.", "reaction_energies_eV (negative is downhill)": [{"reaction": "1/2 Br₂(g) → Br(surface)", "mean_from_the_starting_surface": {"r²SCAN+rVV10": -1.9, "RPBE": -1.12, "rev-vdW-DF2": -1.64}, "methods_on_its_sign": "they agree", "mean_from_4_to_6_in_the_cell": {"r²SCAN+rVV10": -1.13, "RPBE": -0.16, "rev-vdW-DF2": -0.95}}, {"reaction": "Br(g) → Br(surface)", "mean_from_the_starting_surface": {"r²SCAN+rVV10": -3.06, "RPBE": -2.23, "rev-vdW-DF2": -2.88}, "methods_on_its_sign": "they agree"}, {"reaction": "HBr(g) → Br(surface) + 1/2 H₂(g)", "mean_from_the_starting_surface": {"r²SCAN+rVV10": -1.37, "RPBE": -0.64, "rev-vdW-DF2": -1.2}, "methods_on_its_sign": "they agree"}], "taking_off_an_atom": {"about": "The energy to take one atom of the surface into the gas, alone or with ligands from within 5 Å. PET-MAD-S ranked up to 12 unlike atoms that have enough within that reach, mostly with only their own and the nearest others, and DFT relaxed what the easiest of those left behind. That had no further search, so each value is an upper bound on its reaction's energy in this cell. A lone atom was taken from a modified site. Bonds and moves are net changes, since a like atom can drop into the hole. Only these products were tried.", "from_this_surface": [{"leaves_as": "TiBr(g)", "its_unpaired_electrons_in_r²SCAN+rVV10": 3, "energy_eV": {"r²SCAN+rVV10": 6.79, "RPBE": 5.24, "rev-vdW-DF2": 7.27}, "methods_on_the_sign": "they agree", "bonds_cut": {"Ti–N": 5}, "its_ligands": "It had 1 of its 1 ligand already.", "atoms_tried": 3, "largest_move_of_the_rest_Å": 0.38}, {"leaves_as": "TiBr₄(g)", "its_unpaired_electrons_in_r²SCAN+rVV10": 0, "energy_eV": {"r²SCAN+rVV10": 3.12, "RPBE": -0.13, "rev-vdW-DF2": 2.9}, "methods_on_the_sign": "they disagree, though the two with dispersion agree", "bonds_cut": {"Ti–N": 5, "Ti–Br": 3}, "its_ligands": "It had 1 of its 4 ligands, and took 3 from other atoms.", "atoms_tried": 3, "largest_move_of_the_rest_Å": 0.51}], "from_the_starting_surface": [{"leaves_as": "Ti(g)", "its_unpaired_electrons_in_r²SCAN+rVV10": 4, "energy_eV": {"r²SCAN+rVV10": 8.52, "RPBE": 8.07, "rev-vdW-DF2": 9.17}, "methods_on_the_sign": "they agree", "bonds_cut": {"Ti–N": 5}, "atoms_tried": 1, "largest_move_of_the_rest_Å": 0.13}]}, "the_modified_layer": {"about": "All in r²SCAN+rVV10, as means over each group. For the surface's own atoms, two numbers are the values before and after the modification. Bonds are judged by distance. A back bond joins two of the starting surface's atoms, other than H and terminal groups, and counts as broken once it's 25% longer or another atom has gone into it. ICOHP (more negative for a stronger covalent bond, and not a bond energy) and the bond order ICOBI come from our DFT code's own, still provisional projection, and compare only between bonds of the same elements. Bader's charges are left out where their basins are in doubt. Löwdin's depend on the projection, and show only trends.", "added_atoms": [{"atoms": "6 Br, bonded to 1 Ti", "height_over_those_Å": 2.35, "Bader_charge_e": -0.45, "Löwdin_charge_e": -0.17, "Br–Ti": {"length_Å": 2.376, "ICOHP_eV": -4.43, "ICOBI": 1.02}}], "lowest_and_highest_added_atom_over_the_starting_top_Å": [2.46, 2.5], "mean_distance_to_the_nearest_like_added_atom_Å": {"Br": 3.29}, "the_surface's_atoms": [{"atoms": "6 Ti, bonded to 1 Br of the added atoms", "rise_Å": 0.28, "Bader_charge_e": [1.84, 1.96], "change_of_Löwdin_charge_e": 0.05, "back_bonds_an_atom": {"before": 5.0, "kept": 5.0}, "kept_back_bonds": {"to": "N", "length_Å": [2.092, 2.15], "ICOHP_eV": [-3.52, -3.06], "ICOBI": [0.578, 0.485]}}], "broken_back_bonds_in_the_cell": 0}, "levels_eV": {"work_function_before_and_after": {"r²SCAN+rVV10": [2.8, 5.78], "RPBE": [2.63, 5.49], "rev-vdW-DF2": [3.19, 5.77]}, "its_change": {"r²SCAN+rVV10": 2.98, "RPBE": 2.85, "rev-vdW-DF2": 2.58}}, "other_structures": {"others_that_r²SCAN+rVV10_relaxed_to_within_0.01_to_0.2_eV_a_cell": 0, "some_with_other_sites_or_bonds (which needn't be the next lowest)": [{"r²SCAN+rVV10_energy_above_this_one_eV_a_cell": 0.24, "added_atoms": "4 Br bonded to 1 Ti; 2 Br bonded to 2 Ti. Broken bonds of the surface's own: 1."}]}, "structure": {"about": "Relaxed in r²SCAN+rVV10, in Cartesian Å, and without its 32 deepest atoms.", "cell": [[8.449, 0.0, 0.0], [0.0, 8.449, 0.0], [0.0, 0.0, 26.0]], "added": ["Br 2.11 6.34 10.89", "Br 6.34 6.34 10.89", "Br 4.22 0.48 10.84", "Br 0.00 0.48 10.84", "Br 4.22 3.75 10.84", "Br 8.45 3.74 10.84"], "others": ["Ti 2.11 6.34 8.53", "Ti 6.34 6.34 8.53", "Ti 0.00 0.06 8.50", "Ti 8.45 4.16 8.50", "Ti 4.22 4.16 8.50", "Ti 4.22 0.06 8.50", "N 4.22 6.34 8.30", "N 0.00 6.34 8.30", "N 2.11 4.22 8.28", "N 6.34 4.22 8.28", "N 2.11 0.00 8.28", "N 6.34 0.00 8.28", "Ti 2.11 2.11 8.23", "Ti 6.34 2.11 8.23", "N 0.00 2.11 8.22", "N 4.22 2.11 8.22", "N 2.11 6.34 6.26", "N 6.34 6.34 6.26", "N 4.22 0.00 6.26", "N 0.00 4.22 6.26", "N 0.00 0.00 6.26", "N 4.22 4.22 6.26", "N 2.11 2.11 6.25", "N 6.34 2.11 6.25", "Ti 4.22 6.34 6.25", "Ti 0.00 6.34 6.25", "Ti 6.34 8.40 6.22", "Ti 2.11 8.40 6.22", "Ti 6.34 4.28 6.22", "Ti 2.11 4.28 6.22", "Ti 0.00 2.11 6.20", "Ti 4.22 2.11 6.20"]}, "run_times": ["r²SCAN+rVV10 relaxation of the starting surface in our DFT code, with other functionals' single points (64 atoms): 906 s on 16 vCPUs (AMD EPYC).", "r²SCAN+rVV10 relaxations of a gas in our DFT code, with other functionals' single points, 7 runs (1 to 5 atoms): 29 to 1,545 s each on 8 vCPUs (AMD EPYC, AMD EPYC 9755).", "relaxations with the treatment undone, on the learned potential PET-MAD-S (1.6): 18 s on 32 vCPUs (AMD EPYC 9755).", "r²SCAN+rVV10 relaxations of the surfaces that products leave behind, in our DFT code, with other functionals' single points, 2 runs (63 to 65 atoms): 399 to 3,428 s each on 32 vCPUs (AMD EPYC, Intel Xeon).", "basin hopping on the learned potentials PET-MAD-XS and PET-MAD-S (1.6), 2 runs (70 atoms): 1,101 to 1,155 s each on 16 vCPUs (AMD EPYC).", "r²SCAN+rVV10 relaxations of a coverage's candidates in our DFT code, with other functionals' single points, 2 runs (70 atoms): 2,947 to 2,984 s each on 32 vCPUs (AMD EPYC 9755, Intel Xeon).", "relaxations with a learned potential, and not DFT (70 atoms): 1 s on one shared H100.", "a look for atoms to remove, on the learned potential PET-MAD-S (1.6): 20 s on 32 vCPUs (AMD EPYC 9755)."]}